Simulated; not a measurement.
{"formula": "Mg3Pt3Ga2", "space_group": "P6_3/mcm", "property": "plasma frequency and Fermi velocity", "method": {"name": "r²SCAN", "program": "The DFT code and BoltzTraP2 26.3.1", "known_error": "In our tests on 28 metals, its plasma frequencies missed the measured ones by 13% in the median and were mostly too high, most of all in the magnets Fe and FeSn, at 1.7 and 2.6 times the measured."}, "notes": ["BoltzTraP2 interpolated the bands from 1098 irreducible k-points. The sums over the Fermi surface are at 300 K, without spin–orbit coupling. The plasma frequency is Drude's, unscreened. All electrons are taken to have one mean free path λ, which isn't calculated. Correlations that make electrons heavier are left out."], "values": {"plasma_frequency_eV": 4.47, "rms_fermi_velocity_1e5_m_per_s": 6.69, "resistivity_times_mean_free_path_1e-16_ohm_m2": 17.8, "lowest_plasma_frequency_eV": 4.3, "highest_plasma_frequency_eV": 4.78, "resistivity_times_mean_free_path_along_best_axis_1e-16_ohm_m2": 16.5, "resistivity_times_mean_free_path_along_worst_axis_1e-16_ohm_m2": 18.5}, "structure": {"cell": {"a": 7.673, "c": 5.212}, "sites": [["Mg", "6g", 0.2487, 0, 0.25], ["Pt", "6g", 0.6, 0, 0.25], ["Ga", "4d", "1/3", "2/3", 0]], "relaxed_in": "r²SCAN", "starting_structure": "a calculated one from the Alexandria database"}, "ground_state": {"method": "r²SCAN", "program": "dft", "energy_above_hull_meV_per_atom": 115, "magnetic_order": "none"}, "notes_on_the_results": {"notes": ["The plasma frequency is 4.30 eV in the ab plane and 4.78 along c, with a root mean square of 4.47. On their own k-mesh, these sums have 0.28 states per eV and atom at the Fermi level.", "The resistivity times λ is 18.5 × 10⁻¹⁶ Ω m² in the ab plane and 16.5 along c, with a harmonic mean of 17.8."]}, "run_times": {"this_property": ["r²SCAN single point with band energies, 10 runs (16 atoms, 200 k-points): from 13 s (bands at 35 k-points) to 56 s (bands at 320 k-points) on 16 vCPUs (Intel Xeon), summing to 5.8 min.", "BoltzTraP2, band interpolation and Boltzmann transport, 5 runs (16 atoms, 6 bands): from 5 s (35 irreducible k-points) to 20 s (1,098 irreducible k-points) on 4 vCPUs (AMD EPYC), summing to 51 s.", "Together these used 96 vCPU-minutes."]}}